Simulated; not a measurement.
{"formula": "Cu2ZnGeSe2S2", "space_group": "Fmm2", "property": "lattice thermal conductivity", "of": {"temperature_K": 600}, "method": {"name": "the phonons' Boltzmann equation with three-phonon, four-phonon and isotope scattering, and wave-like tunnelling between branches, on forces from r²SCAN", "program": "The DFT code, phono3py 4.13 and FourPhonon 1.3, with our own scripts for the force constants", "known_error": "In our test of r²SCAN near 300 K on 7 crystals with such strongly damped phonons, it was typically a factor of 1.4 from the measured value, and mostly too low."}, "notes": ["Se and S are ordered here on sites with like surroundings, over which a real sample may mix them at random. The conductivity is the ordered model's. Scattering by disorder is left out, so the disordered alloy's may be several times lower, above all where it mixes unlike masses.", "The conductivity is a mean over directions, for the perfect lattice as it is at 0 K, whether or not that survives to this temperature.", "The force constants were fitted to the forces in 178 randomly displaced supercells, with Born charges found by perturbation theory with r²SCAN.", "The strongest bonds set the cubic forces' share, which says little of a loosely held atom.", "The carriers' medians are weighted by the heat that each mode carries, and that of the free path needn't be the product of the other two. These medians follow whichever modes still carry the heat, so more scattering can raise them.", "Branches are counted from the lowest at each wavevector.", "The phonons' mesh has 1,260 wavevectors, and a listed mode's share of the heat is that of all its equivalent wavevectors together. The modes nearest Γ also stand for the longer waves that the mesh misses, so their shares, and those of the lowest frequencies, depend on the mesh. The four-phonon rates are sampled at random, so the lifetime and share of a mode that is scattered mostly that way can be far off.", "Tunnelling between branches is in the conductivity, and is left out of the shares of the heat and of the medians.", "The grains' walls are taken to scatter every phonon. The values by axis within one grain have the bulk crystal's tunnelling.", "Wavevectors q are in the reciprocal axes of the conventional cell.", "The remaining notes are on the crystal's structure and ground state.", "r²SCAN puts Cu's and Ag's filled d levels too high, so such a compound's gap is typically 0.6 to 1.1 eV too narrow, and can close."], "caution": "Some of these results are doubtful; see the notes after them.", "values": {"conductivity_W_per_m_K": 2.9, "conductivity_by_axis_W_per_m_K": {"a": 2.9, "b": 3.2, "c": 2.7}, "isotopically_pure_conductivity_W_per_m_K": 2.9, "conductivity_in_100_nm_grains_W_per_m_K": 1.7, "conductivity_by_axis_within_one_100_nm_grain_W_per_m_K": {"a": 1.8, "b": 1.9, "c": 1.4}, "frequency_below_which_heat_is_carried_in_100_nm_grains_cm-1": {"50%": 47, "90%": 98}, "percent_of_heat_by_the_lowest_three_branches_in_100_nm_grains": 79, "lattice_thermal_diffusivity_mm2_per_s": 1.4, "isochoric_heat_capacity_MJ_per_m3_K": 2.02, "heat_carriers": {"median_free_path_nm": 64, "median_speed_km_per_s": 2.5, "median_lifetime_ps": 22, "percent_of_heat_capacity_that_carries_half_the_heat": 0.28}, "frequency_below_which_heat_is_carried_cm-1": {"50%": 35, "90%": 80}, "percent_of_heat_by_frequency_cm-1": {"0 to 20": 18, "20 to 40": 43, "40 to 60": 22, "60 to 80": 7, "80 to 100": 5, "100 to 120": 2, "over 120": 3}, "percent_of_heat_by_branch": {"1": 33, "2": 30, "3": 26, "4": 1, "5": 1, "6": 3, "7 to 24": 7}, "modes_that_carry_the_most_heat": [{"branch": 3, "at": "q = (0, 0, 1/5)", "equivalent_wavevectors": 2, "frequency_cm-1": 28, "speed_km_per_s": 4.5, "lifetime_ps": 61, "percent_of_heat": 3.7}, {"branch": 3, "at": "q = (0, 1/7, 0)", "equivalent_wavevectors": 2, "frequency_cm-1": 31, "speed_km_per_s": 5.0, "lifetime_ps": 47, "percent_of_heat": 3.5}, {"branch": 3, "at": "q = (1/9, 1/7, 0)", "equivalent_wavevectors": 4, "frequency_cm-1": 36, "speed_km_per_s": 4.5, "lifetime_ps": 33, "percent_of_heat": 3.2}, {"branch": 1, "at": "q = (1/9, 0, 0)", "equivalent_wavevectors": 2, "frequency_cm-1": 9, "speed_km_per_s": 1.9, "lifetime_ps": 370, "percent_of_heat": 3.0}, {"branch": 1, "at": "q = (1/9, 1/7, 1/5)", "equivalent_wavevectors": 8, "frequency_cm-1": 20, "speed_km_per_s": 2.1, "lifetime_ps": 75, "percent_of_heat": 3.0}, {"branch": 2, "at": "q = (0, 0, 1/5)", "equivalent_wavevectors": 2, "frequency_cm-1": 18, "speed_km_per_s": 2.8, "lifetime_ps": 120, "percent_of_heat": 2.9}, {"branch": 2, "at": "q = (1/9, 0, 1/5)", "equivalent_wavevectors": 4, "frequency_cm-1": 20, "speed_km_per_s": 2.5, "lifetime_ps": 95, "percent_of_heat": 2.9}, {"branch": 3, "at": "q = (0, 1/7, 1/5)", "equivalent_wavevectors": 4, "frequency_cm-1": 45, "speed_km_per_s": 5.0, "lifetime_ps": 22, "percent_of_heat": 2.7}], "heat_capacity_weighted_anharmonic_linewidth_percent_of_frequency": 5.7, "that_linewidth_without_four_phonon_scattering_percent": 3.6, "cubic_forces_at_classical_thermal_displacements_percent_of_harmonic": 29, "four_phonon_percent_of_heat_carrying_phonons_scattering": 24, "tunnelling_percent_of_conductivity": 6}, "structure": {"cell": {"a": 7.619, "b": 7.723, "c": 10.919}, "sites": [["Cu", "8b", 0.25, 0.25, 0], ["Zn", "4a", 0, 0, 0.2289], ["Ge", "4a", 0, 0, 0.7338], ["Se", "8c", 0, 0.2466, 0.8647], ["S", "8d", 0.2404, 0, 0.6087]], "relaxed_in": "r²SCAN", "starting_structure": "a calculated one from the Materials Project"}, "ground_state": {"method": "r²SCAN", "program": "dft", "energy_above_hull_meV_per_atom": 16, "magnetic_order": "none"}, "notes_on_the_results": {"notes": ["The conductivity would be 31% higher without four-phonon scattering, and unchanged in the relaxation-time approximation.", "Our own correction for the longest sound waves, which phono3py's mesh samples poorly, gives 17% of the conductivity.", "Tunnelling isn't calculated again for the mean values without four-phonon scattering, with one isotope of each element and in grains, but is held at 0.18 W/(m K).", "By the fitted force constants, the lowest optical mode at Γ is 70 cm⁻¹, moving the atoms mostly along a, with 33% of its kinetic energy on Zn, 29% on Cu, 13% on Ge, 12% on Se and 12% on S; and the lowest mode of the waves that double the cell, at the zone-boundary point q = (1, 0, 0), is 49 cm⁻¹, moving the atoms mostly along a, with 56% of its kinetic energy on Cu and 44% on Se.", "At 600 K its phonons are strongly damped. Heat then also shifts their frequencies, which is left out, and can change the value by a third or more.", "A separate calculation of its harmonic spectrum, by frozen waves, found no imaginary mode at its own wavevectors.", "The remaining notes are on the crystal's structure and ground state.", "Another structure of this formula, one from the Materials Project in space group Pmn2_1, lies 9 meV per atom below the crystal."]}, "run_times": {"this_property": ["Drawing of randomly displaced supercells: 2 s on 4 vCPUs (AMD EPYC).", "r²SCAN single point, 182 runs: from 12 s (24 atoms, 32 k-points) to 89 s (40 atoms, 72 k-points) on 16 vCPUs, summing to 87 min.", "r²SCAN DFPT permittivity and Born charges with their ground state (8 atoms, 245 k-points, further k-points of its own for the field's response): 72 s on 16 vCPUs (AMD EPYC).", "phono3py and FourPhonon, phonon Boltzmann transport with three-phonon scattering and randomly sampled four-phonon processes, after a fit of force constants to given forces (8 atoms, 1,260 three-phonon q-points): 3.5 min on 16 vCPUs (AMD EPYC).", "Together these used 24 vCPU-hours."]}}